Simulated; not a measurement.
{"subject": "Diffusion of one Co adatom on Ta(110) under 1.5% of biaxial compression", "series": ["Adatoms on Ta(110) under 1.5% of biaxial compression, in which the adatom changes", "Co adatoms on Ta(110), under strain, in which the biaxial strain changes"], "substrate": "The cell has Ta₆₄ and one adatom, in 11.24 × 11.24 Å at 109°, and is 22.5 Å high. It was cut from the bcc crystal (a = 3.294 Å in r²SCAN+rVV10), with close-packed rows along x, and its lowest 32 atoms are held. The clean slab was relaxed in each semilocal method, also from one random shake, which found nothing lower by over 0.02 eV. No other reconstruction was tried, whatever the real face does.", "method": {"r²SCAN+rVV10": "Plane-wave PAW in the DFT code, with a cutoff of 510 eV (the middle of a smooth one), 3 × 3 k-points centred on Γ, Gaussian smearing of 0.15 eV extrapolated to zero, and a dipole correction. Spin is collinear, with a free moment. Each site and saddle is converged to 0.03 eV/Å on DFT's own forces, and each saddle's DFT curvature along its path is negative or nearly zero, unless a doubt says otherwise. Forces had an SCF tolerance of 1e-6 eV an atom, which is looser than the default. Each energy had the default, and the program's search for lower electronic states.", "PBEsol": "Converged in the same way at its own lattice constant (-0.4%), with a cutoff of 420 eV. Its points began at r²SCAN+rVV10's, and it had no search of its own for other sites or paths.", "RPBE": "Converged in the same way at its own lattice constant (+1.4%), with a cutoff of 420 eV. Its points began at r²SCAN+rVV10's, and it had no search of its own for other sites or paths.", "search": "The learned potential PET-OMat-S v1.0.0, corrected to this case's 11 r²SCAN+rVV10 points, proposed the structures. From 6 unlike places it found 1 site and traced 2 paths between sites, and 1 exchange with one surface atom, of which DFT followed the lowest if it came within about 0.6 eV of the hops. Every energy here is DFT's, but which sites a saddle joins, and the stability of each point in other directions, rest on that corrected potential. An exchange that DFT didn't follow can still end far below the adatom's lowest site.", "left_out": "The energies have no zero-point or thermal part, and no spin–orbit coupling. The cell is neutral, and the surface has no defects but those named."}, "known_errors": ["No measurement on a strained, capped, alloyed or partly covered metal was compared. Against 87 measured barriers on flat faces, mostly of metals, r²SCAN+rVV10's median error is 26% (0.08 eV), more often too high than too low, which misses our mark of 20%. Between cases that share an adatom or a substrate and differ by over 0.1 eV, it has the right order in 169 of 186 pairs, with a mean error of 47% of the mean difference. The measurements have errors too, and those of different laboratories sometimes differ severalfold. On the 67 that all three have, the median errors are 25% in r²SCAN+rVV10, 26% in PBEsol and 19% in RPBE.", "Against 26 measured adsorption energies of metal atoms, nearly all on metals, r²SCAN+rVV10's median error is 26% (0.53 eV; always guessing the measured median gives 15%), and it binds too strongly in 21. That misses our mark of 10%.", "A harder search from other starts, begun on another potential, was made for 24 random cases of this sort. It changed none of 31 barriers by over 0.03 eV, and 2 more had a value in only one of the searches. Rearranged structures are only met by chance, and it met one over 0.1 eV below the usual search's lowest in 1 of those cases. In one its lowest site was 1.6 eV (20%) higher.", "In 15 random cases on flat metals, two more layers with a finer k-mesh and more vacuum changed barriers by a mean of 0.01 eV (2% of their mean size) and at most 0.03 eV, and adsorption energies by a mean of 0.04 eV (1% or less of their mean size) and at most 0.14 eV. In 1 case the larger cell gave no barrier. In one more the two cells' lowest sites were unlike structures, 2.8 eV apart.", "In 11 random cases on flat metals, a wider cell changed barriers by a mean of 0.01 eV (3% of their mean size) and at most 0.07 eV, and adsorption energies by a mean of 0.04 eV (1% of their mean size) and at most 0.11 eV. In one more the two cells' lowest sites were unlike structures, 1.1 eV apart."], "meanings": "An adsorption energy is from the clean slab and the free atom, and is negative where the atom binds. A barrier for hopping is the highest saddle on the lowest route that was found from the adatom's lowest site to a copy of it, less that site's energy. A structure counts as rearranged, and not as a site, if an atom of the slab has left its place, or if the adatom lies over 2 Å below where it would touch the slab from above (by covalent radii).", "energies_eV": {"barrier for hopping, in the easiest direction": {"r²SCAN+rVV10": 0.452, "PBEsol": 0.532, "RPBE": 0.496}, "adsorption energy": {"r²SCAN+rVV10": -4.692, "PBEsol": -5.589, "RPBE": -4.398}}, "agreement_between_methods": ["The barrier for hopping spans 0.080 eV among these 3 methods, or 16% of their mean size.", "The adsorption energy spans 1.191 eV among these 3 methods, or 24% of their mean size.", "They agree on the sign of each energy that more than one of them gives."], "rates_per_second": {"about": "At 25, 100, 250 and 400 °C, for crossing one copy of that saddle from the site that its barrier counts from, by transition-state theory with no tunnelling or recrossing. Every method takes r²SCAN+rVV10's prefactors, which treat the adatom alone, on a held slab, as a quantum harmonic oscillator. The prefactors haven't been checked against measurements, and an error of 0.1 eV in a barrier changes a rate 49-fold at 25 °C and 5.6-fold at 400 °C.", "hopping, in the easiest direction": {"prefactor": "2.5e12, 2.4e12, 2.4e12, 2.4e12 (from vibrations of 2.0, 4.6 and 5.6 THz at the site, and 4.0 and 5.3 THz across the saddle)", "r²SCAN+rVV10": "5.6e4, 1.9e6, 1.1e8, 1.0e9", "PBEsol": "2.5e3, 1.6e5, 1.8e7, 2.5e8", "RPBE": "1.0e4, 4.9e5, 4.1e7, 4.7e8", "fastest_over_slowest": "23, 12, 5.9, 4"}}, "routes_in_r²SCAN+rVV10": {"barrier for hopping, in the easiest direction": "Routes of this height span the whole plane. On the corrected potential one of them has 1 move, of 2.8 Å, and advances by (2.8, 0.0) Å."}, "sites_and_saddles_in_r²SCAN+rVV10": {"lowest site": {"place": "a long bridge (the lattice's own site)", "nearest_neighbours_A": "2 Ta at 2.45, 2 Ta at 2.77", "height_over_the_clean_slab's_outermost_atom_A": 1.73, "most_displaced_atom_of_the_slab": "Ta, by 0.11 Å", "adatom's_Bader_charge_e": -0.55, "adatom's_Hirshfeld_moment_muB": 1.7, "cell's_moment_muB": 0.95, "change_in_the_work_function_eV": -0.25, "atoms_around_the_adatom_A": "Co 0.00 0.00 0.00; Ta 0.99 1.40 -1.75; Ta -0.99 -1.40 -1.75; Ta -1.82 1.28 -1.65; Ta 1.82 -1.29 -1.65; Ta 0.00 0.00 -4.04"}, "saddle of the hop": {"energy_over_the_lowest_site_eV": 0.452, "place": "a short bridge", "nearest_neighbours_A": "2 Ta at 2.42", "height_over_the_clean_slab's_outermost_atom_A": 1.87, "most_displaced_atom_of_the_slab": "Ta, by 0.13 Å", "adatom's_Bader_charge_e": -0.44, "adatom's_Hirshfeld_moment_muB": 1.85, "cell's_moment_muB": 1.47, "change_in_the_work_function_eV": -0.31, "adatom's_rough_share_of_the_motion_along_the_path": 0.96, "atoms_around_the_adatom_A": "Co 0.00 0.00 0.00; Ta -1.47 0.01 -1.92; Ta 1.47 0.00 -1.92; Ta -0.45 -2.57 -1.77; Ta 0.45 2.57 -1.77; Ta 2.37 -2.68 -1.84; Ta -2.37 2.68 -1.84"}}, "clean_surface": {"work_function_eV": {"r²SCAN+rVV10": 5.06, "PBEsol": 4.91, "RPBE": 4.71}, "top_layer's_d_band_centre_from_the_Fermi_level_eV": {"r²SCAN+rVV10": {"Ta": 1.24}}}, "free_atom": {"moment_muB": {"r²SCAN+rVV10": 3.0, "PBEsol": 3.0, "RPBE": 3.0}}, "notes_on_the_results": {"doubts": ["The methods give the adatom unlike spins at its lowest site, with 1.7 μB in r²SCAN+rVV10, 0.0 μB in PBEsol and 0.7 μB in RPBE."]}, "run_times": ["r²SCAN+rVV10 relaxation of a bulk metal in the DFT code (1 atoms): 12 s on 8 vCPUs (AMD EPYC).", "r²SCAN+rVV10 relaxation of a clean slab (64 atoms): 818 s on 16 vCPUs (AMD EPYC).", "search for sites and paths on the learned potential PET-OMat-S v1.0.0 (65 atoms): 158 s on 8 vCPUs (Intel Xeon).", "r²SCAN+rVV10 single points that steer the search in the DFT code, 2 runs (65 atoms): 818 to 1,175 s each on 16 vCPUs (Intel Xeon).", "search for sites and paths on the learned potential PET-OMat-S v1.0.0, corrected to the DFT points so far, 3 runs (65 atoms): 66 to 166 s each on 8 vCPUs (AMD EPYC, Intel Xeon).", "r²SCAN+rVV10 points that settle a minimum, and its search for lower states, in the DFT code (65 atoms): 1,129 s on 16 vCPUs (Intel Xeon).", "convergence of a site or saddle in the DFT code, with no result as it ran out of memory: 1,699 s on 16 vCPUs (AMD EPYC).", "r²SCAN+rVV10 points that settle a saddle, and its search for lower states, in the DFT code (65 atoms): 2,256 s on 32 vCPUs (AMD EPYC 9755).", "r²SCAN+rVV10 single point of a clean slab, with the search for lower states, in the DFT code (64 atoms): 1,128 s on 16 vCPUs (Intel Xeon).", "r²SCAN+rVV10 states of a free atom in the DFT code (1 atoms): 152 s on 8 vCPUs (AMD EPYC).", "r²SCAN+rVV10 single points for the adatom's vibrations in the DFT code, 2 runs (65 atoms): 4,329 to 4,706 s each on 16 vCPUs (Intel Xeon).", "PBEsol relaxation of a bulk metal in the DFT code (1 atoms): 8 s on 8 vCPUs (AMD EPYC).", "PBEsol relaxation of a clean slab, 2 runs (64 atoms): 75 to 944 s each on 16 vCPUs (AMD EPYC, AMD EPYC 9755).", "PBEsol single point of a clean slab, with the search for lower states, in the DFT code (64 atoms): 721 s on 16 vCPUs (Intel Xeon).", "PBEsol states of a free atom in the DFT code (1 atoms): 26 s on 8 vCPUs (AMD EPYC).", "PBEsol points that settle a minimum, and its search for lower states, in the DFT code (65 atoms): 1,484 s on 16 vCPUs (Intel Xeon).", "PBEsol points that settle a saddle, and its search for lower states, in the DFT code (65 atoms): 2,473 s on 16 vCPUs (Intel Xeon).", "RPBE relaxation of a bulk metal in the DFT code (1 atoms): 9 s on 8 vCPUs (AMD EPYC).", "RPBE relaxation of a clean slab, 2 runs (64 atoms): 109 to 583 s each on 16 vCPUs (AMD EPYC, Intel Xeon).", "RPBE single point of a clean slab, with the search for lower states, in the DFT code (64 atoms): 486 s on 16 vCPUs (AMD EPYC).", "RPBE states of a free atom in the DFT code (1 atoms): 30 s on 8 vCPUs (AMD EPYC).", "RPBE points that settle a minimum, and its search for lower states, in the DFT code (65 atoms): 872 s on 16 vCPUs (AMD EPYC).", "RPBE points that settle a saddle, and its search for lower states, in the DFT code (65 atoms): 917 s on 16 vCPUs (Intel Xeon)."]}